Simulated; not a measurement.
{"material": "amorphous AlNdO₃ on GaN", "family": "amorphous insulators on GaN and silicon carbide", "design": {"channel": "GaN", "host": "Al", "guest": "Nd", "share": 0.5, "nitrogen": 0}, "what": "one cell of amorphous AlNdO₃", "formula": "Al21Nd21O63", "method": "Quenched from the melt with the learned potential PET-MAD, which also gave the vibrations, and relaxed with its cell in r²SCAN (our DFT code). The gap with vibrations is from one snapshot, so its difference from the gap at rest is noisy. A gap is at Γ. It passes over one filled level for every 20 anions, and up to as many empty ones that are spread over fewer than ten atoms. The optical permittivity is from r²SCAN in VASP.", "check_against_measurements": {"summary": "Barriers for holes were compared with 18 photoemission values from three groups, mostly of simple oxides on GaN. A change of insulator within one group's values was 0.63 eV off, against 1.03 eV for predicting no change, but among the metal oxides alone it was hardly better than predicting no change. Barriers for electrons failed the same check (1.6 eV off, no better than no change), and oxynitrides, the interface's own dipole and the other properties are unchecked.", "properties": {"barrier for holes": {"bar": "missed, with an error in a change of 0.63 eV, where 0.5 was allowed and predicting no change gives 1.03", "least_change_taken_as_resolved": "0.65 eV"}}, "failed": {"barrier for electrons": "an error in a change of 1.63 eV, against a bar of 0.50 and 1.60 for predicting no change"}}, "known_limit": "Against 12 measured cases on GaN and SiC, ten of this method's conduction edges were within about 0.8 eV, as often high as low. MgO's was about 3 eV too low, and that of an oxide of Al and Ti 1.5 eV too high. So a change in the barrier for electrons between insulators was no better than predicting none. Where our DFT code holds a lanthanide's 4f shell in the core, it uses pslibrary's PAW files with an added f projector. That projector was set by agreement with VASP, so a repeat in VASP isn't wholly independent.", "caveats": ["The learned potential treated Nd as La. DFT has Nd with its 4f shell in the core, so the edges leave out any 4f levels.", "By our own rule, a cell is partly crystallised if its cations' strongest Bragg peak is over half a perfect crystal's. Glassy ones have 0.15 to 0.4 of it, and some lie between.", "The hybrid's gaps of these glasses can miss those of real films by about 2 eV either way. Silica's is 9.9 eV against a measured 8.9 (Afanas'ev and Stesmans, 2000), and MgO's barriers on GaN are 2.3 eV for holes and 0.1 for electrons, against a measured 1.2 and 2.8 (Supardan and colleagues, 2019)."], "quench_ps": 13.8, "partly_crystallised": false, "density_g_cm3": 5.056, "optical_permittivity_zz": 3.367, "gap_ev": {"r2scan": 4.08, "hse06": 5.072, "dielectric_dependent_pbe0": 6.232, "dielectric_dependent_pbe0_with_vibrations": 6.121}, "cations": {"Al": {"anions_around": 4.143, "median_bond_angstrom": 1.773}, "Nd": {"anions_around": 6.762, "median_bond_angstrom": 2.444}}, "largest_force_left_ev_angstrom": 0.033, "structure_from_learned_potential": {"lattice_angstrom": [[11.637, 0.0, 0.0], [0.0, 11.637, 0.0], [0.0, 0.0, 11.637]], "sites_fractional": [["O", 0.5521, 0.073, 0.5253], ["O", 0.2732, 0.841, 0.9781], ["O", 0.3787, 0.3055, 0.1582], ["O", 0.2406, 0.2367, 0.8653], ["O", 0.5089, 0.8185, 0.0854], ["O", 0.4212, 0.8623, 0.5179], ["Nd", 0.2542, 0.0152, 0.8477], ["Nd", 0.709, 0.6893, 0.6142], ["Nd", 0.882, 0.9624, 0.4348], ["O", 0.875, 0.8523, 0.2397], ["Al", 0.859, 0.4181, 0.702], ["O", 0.0871, 0.4962, 0.5846], ["O", 0.0069, 0.1121, 0.3804], ["Nd", 0.759, 0.5142, 0.1171], ["Nd", 0.2959, 0.7449, 0.4054], ["O", 0.8462, 0.5407, 0.6158], ["Al", 0.56, 0.9182, 0.5249], ["Nd", 0.4543, 0.6374, 0.1443], ["O", 0.2992, 0.4045, 0.3871], ["O", 0.1993, 0.7803, 0.5904], ["Al", 0.1536, 0.9223, 0.565], ["Al", 0.4167, 0.886, 0.9935], ["Al", 0.3789, 0.2835, 0.8142], ["O", 0.6444, 0.819, 0.4372], ["O", 0.4665, 0.2536, 0.3899], ["O", 0.6276, 0.0525, 0.8475], ["Al", 0.7356, 0.2037, 0.2283], ["O", 0.3458, 0.586, 0.5631], ["O", 0.144, 0.6107, 0.3582], ["O", 0.9272, 0.7483, 0.4423], ["Al", 0.4974, 0.1114, 0.8942], ["O", 0.9156, 0.3149, 0.5995], ["O", 0.8591, 0.7365, 0.7597], ["O", 0.4717, 0.6387, 0.3486], ["Nd", 0.8207, 0.4419, 0.4271], ["O", 0.9662, 0.4101, 0.8089], ["Al", 0.0538, 0.3522, 0.5458], ["O", 0.6001, 0.8658, 0.665], ["O", 0.158, 0.4558, 0.2031], ["Al", 0.9846, 0.6669, 0.0369], ["O", 0.2509, 0.172, 0.3543], ["O", 0.8024, 0.3364, 0.259], ["O", 0.8634, 0.579, 0.2807], ["Nd", 0.7146, 0.8587, 0.1128], ["Al", 0.5935, 0.1833, 0.4265], ["Al", 0.5976, 0.906, 0.8088], ["Al", 0.7824, 0.7086, 0.8882], ["O", 0.9641, 0.5219, 0.0317], ["O", 0.625, 0.2196, 0.1266], ["O", 0.5527, 0.4562, 0.0694], ["Nd", 0.3938, 0.7474, 0.6842], ["O", 0.5507, 0.5964, 0.6842], ["Al", 0.2049, 0.7104, 0.9358], ["Nd", 0.7751, 0.159, 0.9733], ["O", 0.0645, 0.025, 0.8788], ["O", 0.3617, 0.4286, 0.8709], ["O", 0.1768, 0.9416, 0.4152], ["O", 0.6632, 0.3005, 0.4968], ["O", 0.2133, 0.5967, 0.0377], ["O", 0.251, 0.6587, 0.8026], ["O", 0.0594, 0.7545, 0.9417], ["O", 0.0442, 0.3708, 0.3958], ["Nd", 0.5803, 0.4634, 0.8398], ["Al", 0.1673, 0.6177, 0.1937], ["O", 0.851, 0.1338, 0.1578], ["O", 0.7943, 0.0064, 0.6043], ["O", 0.1145, 0.067, 0.1843], ["O", 0.7247, 0.3635, 0.7448], ["Nd", 0.0171, 0.6836, 0.6037], ["O", 0.6873, 0.8246, 0.8932], ["Al", 0.6154, 0.6894, 0.3578], ["Nd", 0.9003, 0.9429, 0.7744], ["O", 0.8494, 0.9668, 0.9903], ["Nd", 0.3352, 0.1675, 0.5611], ["O", 0.2249, 0.0249, 0.6492], ["O", 0.6934, 0.1148, 0.3397], ["O", 0.665, 0.5757, 0.4477], ["Nd", 0.7192, 0.1784, 0.6552], ["Nd", 0.4856, 0.4673, 0.4933], ["O", 0.7138, 0.5788, 0.9069], ["O", 0.009, 0.9113, 0.6056], ["Al", 0.1453, 0.0645, 0.3341], ["O", 0.4059, 0.3382, 0.6667], ["Nd", 0.052, 0.2165, 0.7879], ["O", 0.0388, 0.7052, 0.1755], ["O", 0.2885, 0.7088, 0.2122], ["O", 0.6522, 0.684, 0.2106], ["O", 0.4154, 0.1353, 0.7692], ["O", 0.4541, 0.8751, 0.8441], ["Al", 0.9408, 0.3979, 0.9564], ["Al", 0.1615, 0.4617, 0.3562], ["Nd", 0.2276, 0.3876, 0.0243], ["Al", 0.3443, 0.2813, 0.3059], ["O", 0.8427, 0.7191, 0.0292], ["Al", 0.5132, 0.3098, 0.0828], ["Nd", 0.0014, 0.2469, 0.2206], ["O", 0.5013, 0.2599, 0.9308], ["O", 0.162, 0.2766, 0.6178], ["O", 0.8046, 0.3542, 0.9969], ["Nd", 0.25, 0.481, 0.6974], ["Al", 0.9285, 0.7145, 0.2927], ["O", 0.8651, 0.1463, 0.7949], ["Nd", 0.0192, 0.9343, 0.0782], ["O", 0.4159, 0.0376, 0.9945], ["O", 0.0414, 0.2934, 0.0011]]}, "structure_after_r2scan": {"lattice_angstrom": [[11.81, -0.048, 0.14], [-0.048, 11.238, 0.126], [0.14, 0.126, 11.395]], "sites_fractional": [["O", 0.5476, 0.0778, 0.5315], ["O", 0.2723, 0.8447, 0.9817], ["O", 0.3799, 0.3134, 0.1578], ["O", 0.2418, 0.2394, 0.8703], ["O", 0.5124, 0.8184, 0.0865], ["O", 0.4211, 0.8603, 0.5023], ["Nd", 0.2572, 0.0198, 0.8542], ["Nd", 0.7134, 0.6984, 0.6095], ["Nd", 0.8846, 0.9608, 0.437], ["O", 0.8706, 0.8605, 0.2398], ["Al", 0.8516, 0.4139, 0.7105], ["O", 0.0888, 0.4902, 0.5813], ["O", 0.0108, 0.1092, 0.3803], ["Nd", 0.7643, 0.5116, 0.1187], ["Nd", 0.2986, 0.7334, 0.4008], ["O", 0.8427, 0.5398, 0.6183], ["Al", 0.5565, 0.9197, 0.5172], ["Nd", 0.4697, 0.6292, 0.1491], ["O", 0.2932, 0.4089, 0.3951], ["O", 0.1972, 0.7634, 0.5821], ["Al", 0.1613, 0.9132, 0.561], ["Al", 0.4156, 0.8848, 0.9978], ["Al", 0.3765, 0.2914, 0.8133], ["O", 0.6485, 0.8228, 0.433], ["O", 0.4695, 0.2671, 0.3915], ["O", 0.6259, 0.0571, 0.8377], ["Al", 0.7381, 0.1992, 0.225], ["O", 0.3522, 0.5928, 0.5611], ["O", 0.1337, 0.614, 0.3577], ["O", 0.9145, 0.7498, 0.4456], ["Al", 0.4966, 0.1143, 0.8885], ["O", 0.9061, 0.3102, 0.602], ["O", 0.8646, 0.7367, 0.7531], ["O", 0.4785, 0.6351, 0.3501], ["Nd", 0.819, 0.4399, 0.4321], ["O", 0.9637, 0.414, 0.8101], ["Al", 0.0472, 0.3415, 0.5502], ["O", 0.5887, 0.861, 0.6597], ["O", 0.1524, 0.4469, 0.2073], ["Al", 0.9925, 0.6717, 0.0343], ["O", 0.2587, 0.1689, 0.3609], ["O", 0.8004, 0.3367, 0.2591], ["O", 0.863, 0.5785, 0.2823], ["Nd", 0.7167, 0.8558, 0.1067], ["Al", 0.5929, 0.1911, 0.4298], ["Al", 0.5971, 0.903, 0.805], ["Al", 0.7885, 0.7056, 0.8859], ["O", 0.9531, 0.525, 0.0418], ["O", 0.6243, 0.2113, 0.1256], ["O", 0.5606, 0.4576, 0.0684], ["Nd", 0.3962, 0.7544, 0.6787], ["O", 0.5542, 0.5978, 0.6837], ["Al", 0.1964, 0.7204, 0.9304], ["Nd", 0.7688, 0.1575, 0.9651], ["O", 0.0685, 0.032, 0.884], ["O", 0.3614, 0.4391, 0.872], ["O", 0.1826, 0.9333, 0.4066], ["O", 0.6622, 0.3073, 0.5039], ["O", 0.1699, 0.5985, 0.0289], ["O", 0.2512, 0.6659, 0.7999], ["O", 0.0546, 0.7754, 0.9327], ["O", 0.035, 0.365, 0.3978], ["Nd", 0.5821, 0.4669, 0.8416], ["Al", 0.1589, 0.6157, 0.1928], ["O", 0.8524, 0.1277, 0.1535], ["O", 0.7944, 0.9881, 0.6125], ["O", 0.116, 0.0808, 0.179], ["O", 0.7206, 0.3503, 0.7595], ["Nd", 0.0117, 0.6813, 0.6002], ["O", 0.688, 0.8191, 0.8871], ["Al", 0.6201, 0.6888, 0.3572], ["Nd", 0.9143, 0.9414, 0.7769], ["O", 0.8443, 0.9679, 0.9819], ["Nd", 0.3333, 0.1667, 0.5634], ["O", 0.2436, 0.0028, 0.6524], ["O", 0.6958, 0.1163, 0.3486], ["O", 0.6681, 0.5745, 0.4515], ["Nd", 0.7264, 0.1707, 0.6532], ["Nd", 0.4921, 0.4684, 0.5004], ["O", 0.7255, 0.5692, 0.9067], ["O", 0.0176, 0.9107, 0.602], ["Al", 0.1491, 0.0657, 0.3304], ["O", 0.3962, 0.3458, 0.6608], ["Nd", 0.0533, 0.2212, 0.8019], ["O", 0.0378, 0.7193, 0.1759], ["O", 0.2942, 0.6811, 0.2027], ["O", 0.6576, 0.6788, 0.2078], ["O", 0.4122, 0.1398, 0.7665], ["O", 0.4549, 0.8725, 0.8457], ["Al", 0.9442, 0.4007, 0.9616], ["Al", 0.1546, 0.4599, 0.3644], ["Nd", 0.23, 0.3884, 0.0267], ["Al", 0.3449, 0.2888, 0.3103], ["O", 0.847, 0.7217, 0.0278], ["Al", 0.5151, 0.3074, 0.0827], ["Nd", 0.9968, 0.2529, 0.2194], ["O", 0.5024, 0.2665, 0.9268], ["O", 0.1528, 0.2612, 0.6228], ["O", 0.815, 0.3439, 0.0071], ["Nd", 0.2484, 0.4906, 0.6913], ["Al", 0.9247, 0.7185, 0.2922], ["O", 0.8697, 0.1448, 0.7927], ["Nd", 0.0068, 0.9466, 0.0823], ["O", 0.4149, 0.0411, 0.9955], ["O", 0.0506, 0.3008, 0.0043]]}, "run_times": ["r²SCAN and HSE06 on the channel's crystal in our DFT code (4 atoms): 11 s on 16 vCPUs (Intel Xeon).", "melt, quench and vibrations of the glass with PET-MAD, 6 runs (105 atoms): 1,451 to 5,442 s each on 4 vCPUs (AMD EPYC, Intel Xeon).", "r²SCAN relaxation of the glass in our DFT code, 6 runs (105 atoms): 212 to 627 s each on 16 vCPUs (AMD EPYC, Intel Xeon).", "levels of the glass in our DFT code, once with HSE06 and twice with dielectric-dependent PBE0, 6 runs (105 atoms): 181 to 451 s each on 16 vCPUs (AMD EPYC).", "melt and quench of the insulator on the channel with PET-MAD, 10 runs (287 atoms): 630 to 2,578 s each on 16 vCPUs (AMD EPYC, Intel Xeon).", "r²SCAN relaxation of the stack in our DFT code, 10 runs (377 atoms): 400 to 928 s each on 16 vCPUs (AMD EPYC, Intel Xeon)."]}